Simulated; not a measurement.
{"formula": "LaY4Al5", "space_group": "P4/mmm", "property": "relaxed structure and formation energy", "method": {"name": "r²SCAN", "program": "dft", "known_error": "On alloys and other crystals with few anions or none in our tests, it missed measured formation enthalpies by 0.05 eV per atom and volumes by 1.5% on average. Its competing phases and elements may have used any of our builds. Put on one zero, their energies agreed within 0.13 meV per atom in nine of ten, but about one magnetic run in fifty ended in another state."}, "notes": ["A learned potential took the relaxation's first steps, and DFT finished it. No distortion of lower symmetry was looked for, except any that an order of spins or orbitals brings, so the crystal may be unstable against one.", "The hull is built from a list of measured and predicted phases of these elements, in the same method. Most of those were relaxed by a learned potential and then loosely by DFT, which in a few left the potential's cell as it was.", "In our tests the cohesive energies of 22 transition metals missed by 0.4 eV per atom on average, and a compound carries its elements' errors in proportion.", "The states at the Fermi level are averaged over about 0.1 eV.", "A label such as Y1 counts that element's sites, in the structure's order.", "The formation energy is relative to double hcp La, hcp Y (ferromagnetic in r²SCAN, unlike the real metal; the moments lower that metal by about 40 meV per Y atom) and fcc Al.", "Our list of phases has no other structure of this formula, so none was compared."], "structure": {"cell": {"a": 3.651, "c": 18.152}, "sites": [["La", "1a", 0, 0, 0], ["Y", "2g", 0, 0, 0.2078], ["Y", "2g", 0, 0, 0.4027], ["Al", "1d", 0.5, 0.5, 0.5], ["Al", "2h", 0.5, 0.5, 0.1133], ["Al", "2h", 0.5, 0.5, 0.3051]], "relaxed_in": "r²SCAN", "before_relaxation": {"source": "a calculated one from the Alexandria database", "space_group": "P4/mmm", "cell": {"a": 3.642, "c": 18.265}, "sites": [["La", "1a", 0, 0, 0], ["Y", "2g", 0, 0, 0.2075], ["Y", "2g", 0, 0, 0.4025], ["Al", "1d", 0.5, 0.5, 0.5], ["Al", "2h", 0.5, 0.5, 0.1121], ["Al", "2h", 0.5, 0.5, 0.3049]]}}, "values": {"formation_energy_eV_per_atom": -0.427, "energy_above_hull_meV_per_atom": 49, "cohesive_energy_eV_per_atom": 4.26, "band_gap_eV": 0.0, "states_at_fermi_level_per_eV_per_atom": 0.35, "unenhanced_sommerfeld_coefficient_mJ_per_K2_per_mol_of_atoms": 0.82, "density_g_per_cm3": 4.32, "volume_Å3_per_atom": 24.2, "magnetic_order": "none", "dimensions_of_bonding": 3, "is_polar": false, "nearest_neighbours_Å": {"Y–Al": 3.1, "La–Al": 3.3}, "neighbours": {"La": "8 Al at 3.30 Å, 4 La at 3.65 Å and 2 Y at 3.77 Å", "Y1": "8 Al (4 at 3.10 and 4 at 3.13 Å), 5 Y (1 at 3.54 and 4 at 3.65 Å) and 1 La at 3.77 Å", "Y2": "8 Al at 3.13 Å and 6 Y (1 at 3.53, 1 at 3.54 and 4 at 3.65 Å)", "Al1": "8 Y at 3.13 Å", "Al2": "4 Y at 3.10 Å and 4 La at 3.30 Å", "Al3": "8 Y at 3.13 Å"}, "shortest_distances_of_other_pairs_Å": {"Al–Al": 3.48}, "lowest_mixture_of_other_formulas": [{"formula": "YAl", "space_group": "Pbcm", "share_of_atoms": 0.8, "formation_energy_eV_per_atom": -0.479, "structure_is_by_analogy": true}, {"formula": "LaAl", "space_group": "Cmcm", "share_of_atoms": 0.2, "formation_energy_eV_per_atom": -0.466, "structure_is_from": "the Materials Project"}], "energy_above_that_mixture_meV_per_atom": 49}, "notes_on_the_results": {"notes": ["The relaxed crystal is itself among the listed phases, one from Alexandria.", "No lower state came from starting with parallel spins."]}, "run_times": {"relaxation_and_ground_state": ["The learned potential PET-MAD, first guess at the structure, which DFT may not use (10 atoms): 17 s on 4 vCPUs (AMD EPYC).", "r²SCAN single point, 5 runs (10 atoms): from 9 s (128 k-points, light settings) to 20 s (392 k-points) on 4 vCPUs (AMD EPYC), summing to 83 s.", "r²SCAN relaxation (10 atoms, 162 k-points, 5 steps): 10 s on 16 vCPUs (AMD EPYC).", "r²SCAN single point with band energies (10 atoms, 256 k-points, bands at 124 k-points): 9 s on 16 vCPUs (AMD EPYC).", "Together these used 12 vCPU-minutes."]}}